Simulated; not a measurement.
{"formula": "CoSi", "space_group": "P2_13", "property": "relaxed structure and ground state", "method": {"name": "B3LYP", "program": "dft", "in_general": "The crystal is relaxed with density functional theory in a plane-wave PAW code, using B3LYP, a hybrid functional that was fitted to molecules, with a fifth of exact exchange, with spin. DFT starts from a learned potential's guess (PET-MAD or PET-OMat) where that lies near the starting structure, and from the starting structure too where the guess goes far. A few collinear magnetic orders are tried wherever a moment survives, and the relaxation keeps the starting symmetry unless such an order lowers it. All this is at 0 K, for perfectly ordered crystals, without zero-point energy, spin–orbit coupling, a Hubbard U or long-range dispersion forces. Here r²SCAN relaxes each crystal first and searches its magnetic orders. B3LYP then relaxes it again on a coarser k-mesh, and its energy is corrected to the usual mesh by the change that r²SCAN shows between the two. In HSE06, where we tested it, that leaves an error of about 2 meV per atom in an insulator, and up to 20 in a metal. Where both functionals give a crystal no moments and a gap of over 0.15 eV, and r²SCAN shows that the coarser mesh displaces its structure, that is corrected in the same way.", "caveats": ["The hcp Co that was compared keeps the crystal's symmetry. In our tests in HSE06, a state of its d orbitals with lower symmetry lay up to 0.11 eV per atom below that, though still above fcc Co."]}, "notes": ["B3LYP began from r²SCAN's result, and ran on a coarser k-mesh. Its energy is corrected to the usual mesh by the change that r²SCAN shows between the two, which in a metal leaves it uncertain by 5 to 20 meV per atom.", "The hcp Co that was compared keeps the crystal's symmetry. In our tests in HSE06, a state of its d orbitals with lower symmetry lay up to 0.11 eV per atom below that, though still above fcc Co."], "caution": "Some of these results are doubtful; see the notes after them.", "structure": {"cell": {"a": 4.422}, "sites": [["Co", "4a", 0.1098, 0.1098, 0.1098], ["Si", "4a", 0.409, 0.409, 0.409]], "relaxed_in": "B3LYP", "starting_structure": "a measured one from the Crystallography Open Database", "before_relaxation": {"space_group": "P2_13", "cell": {"a": 4.438}, "sites": [["Co", "4a", 0.11, 0.11, 0.11], ["Si", "4a", 0.407, 0.407, 0.407]]}}, "values": {"volume_Å3_per_atom": 10.81, "density_g_per_cm3": 6.68, "formation_energy_eV_per_atom": -0.109, "band_gap_eV": 0.0, "magnetic_order": "none"}, "measured": ["Measured at an unlisted temperature: a = 4.438 Å (Boren, Arkiv foer Kemi, Mineralogi och Geologi, A 11, 1, 1933; COD 1010036). Cells that old were often given in kX units, and so may be 0.2% too short. The relaxed volume is 1.1% smaller. In the measured cell, the relaxed fractional coordinates put every atom within 0.02 Å of its measured place."], "notes_on_the_results": {"notes": ["Relaxed CoSi: space group P2_13, 8 atoms in the primitive cell, 10.81 Å³ per atom, 6.68 g/cm³", "Neighbours: Co has 7 Si (1 at 2.29, 3 at 2.31 and 3 at 2.46 Å) and 6 Co at 2.71 Å. Si has 7 Co (1 at 2.29, 3 at 2.31 and 3 at 2.46 Å) and 6 Si at 2.74 Å.", "Formation energy: −0.109 eV per atom, from ferromagnetic fcc Co (space group Fm-3m; B3LYP puts this form 191 meV per atom lower than hcp Co) and Si (space group Fd-3m).", "Magnetism: no moments. No lower state with moments came from a search in r²SCAN, or from a start with high spins in B3LYP.", "A second start, with a U on the open shells, didn't converge in at least one of the states that were compared. So a lower state may have been missed, which can lie 0.2 eV per atom below this one.", "r²SCAN had relaxed the crystal to 10.53 Å³ per atom.", "Band gap (B3LYP): none, so it is a metal."]}, "run_times": {"this_calculation": ["The learned potential PET-OMat, first guess at the structure, which DFT may not use (8 atoms): 12 s on 4 vCPUs (AMD EPYC).", "r²SCAN single point, 8 runs (8 atoms): from 4 s (128 k-points) to 33 s (432 k-points, spin-polarised, light settings) on 4 vCPUs, summing to 2.0 min.", "r²SCAN single point, 4 runs (16 atoms, spin-polarised, light settings): from 9 s (6×6×6 k-mesh) to 13 s (216 k-points) on 16 vCPUs (Intel Xeon), summing to 45 s.", "r²SCAN relaxation (8 atoms, 432 k-points, 8 steps): 22 s on 4 vCPUs (Intel Xeon).", "B3LYP single point, 2 runs (8 atoms, 128 k-points): 18 s and 42 s (spin-polarised) on 16 vCPUs (Intel Xeon).", "B3LYP single point, with its SCF unconverged, 2 runs (8 atoms, 128 k-points, spin-polarised): 20 to 43 s each on 16 vCPUs (Intel Xeon).", "B3LYP relaxation (8 atoms, 128 k-points, 6 steps): 63 s on 16 vCPUs (AMD EPYC).", "Together these used 72 vCPU-minutes."]}}